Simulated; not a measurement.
{"formula": "C12H8CoN4O2", "space_group": "P2_1/c", "property": "orbital make-up of the electronic states", "method": {"name": "r²SCAN+rVV10, with Löwdin's projections of the states", "program": "our DFT code", "known_error": "In our tests on 61 crystals, our DFT code and VASP agreed within 0.05 eV on a centre and 1 point on a share nine times in ten, but another choice of orbitals often changes a share by 10 to 60% of itself, and typically moves a centre by 0.1 eV, or by 0.3 for an early metal's d and 0.7 for a metal's p."}, "notes": ["Our DFT code projects the states on free atoms' orbitals, made orthogonal by Löwdin's method, and our own script averages over energy, so counts and shares are approximate.", "A shell's centre is the mean energy of the middle 80% of its filled states, over all its element's atoms, and its marks are the means around their 10% and 90% points. Its count includes its share of the bonds, so a formally empty shell has one too.", "What a shell has below the lowest energy that is counted, as in the 2s bands of N, O and F, is left out, so its count can be short.", "Energies are from the valence-band top, and states are counted down to −12 eV. A shell may have gaps between its marks, so its centre is a mean and needn't be a level. Weight in a distant band can pull a mark far out, and the centre too.", "The shares of the highest filled and the lowest empty state are means over any states that are degenerate with them. Those within 0.3 eV can differ, since a flatter band nearby can outweigh that state.", "The rest of the states lies in shells that aren't named, such as most elements' outer s, or in no orbital, as between the atoms. Most metals' empty p shells aren't projected on, so their neighbours' counts and shares take in part of that weight.", "The remaining notes are on the crystal's structure and ground state.", "Without a U, the gap in r²SCAN+rVV10 of a compound with moments on an open d shell can be several times too narrow.", "r²SCAN+rVV10 can choose the wrong magnetic order, or give one to a crystal that really has none."], "caution": "The crystal's structure or ground state is in some doubt; see the notes after the results.", "structure": {"cell": {"a": 4.901, "b": 10.47, "c": 10.762, "beta": 91.13}, "sites": [["Co", "2a", 0, 0, 0], ["C", "4e", 0.0942, 0.2407, 0.1554], ["C", "4e", 0.2255, 0.1748, 0.7353], ["C", "4e", 0.2568, 0.0684, 0.2652], ["C", "4e", 0.386, 0.2222, 0.8329], ["C", "4e", 0.4027, 0.1459, 0.347], ["C", "4e", 0.4551, 0.6347, 0.5855], ["O", "4e", 0.1998, 0.6561, 0.5714], ["N", "4e", 0.1078, 0.1135, 0.1691], ["N", "4e", 0.4132, 0.038, 0.9636], ["H", "4e", 0.0248, 0.7263, 0.9243], ["H", "4e", 0.2064, 0.0727, 0.7219], ["H", "4e", 0.261, 0.5346, 0.7755], ["H", "4e", 0.4725, 0.6045, 0.0791]], "relaxed_in": "r²SCAN+rVV10", "starting_structure": "a measured one from the Crystallography Open Database"}, "values": {"filled_shells": {"Co 3d": {"electrons_per_atom": 7.3, "centre_eV": -1.84, "lower_mark_eV": -4.7, "upper_mark_eV": -0.1}, "C 2p": {"electrons_per_atom": 2.4, "centre_eV": -6.01, "lower_mark_eV": -9.3, "upper_mark_eV": -2.7}, "O 2p": {"electrons_per_atom": 4.7, "centre_eV": -4.68, "lower_mark_eV": -8.4, "upper_mark_eV": -1.6}, "N 2p": {"electrons_per_atom": 3.3, "centre_eV": -5.13, "lower_mark_eV": -8.8, "upper_mark_eV": -1.7}, "H 1s": {"electrons_per_atom": 0.6, "centre_eV": -6.97, "lower_mark_eV": -9.7, "upper_mark_eV": -4.5}}, "shares_within_0.3_eV_of_the_valence_band_top_percent": {"Co 3d": 86, "O 2p": 4, "N 2p": 4, "C 2p": 4, "the rest": 2}, "shares_within_0.3_eV_of_the_conduction_band_bottom_percent": {"Co 3d": 62, "C 2p": 22, "N 2p": 8, "O 2p": 5, "the rest": 3}, "shares_of_the_highest_filled_state_percent": {"Co 3d": 80, "O 2p": 7, "N 2p": 6, "C 2p": 6, "the rest": 2}, "shares_of_the_lowest_empty_state_percent": {"Co 3d": 49, "C 2p": 30, "N 2p": 12, "O 2p": 5, "the rest": 3}}, "ground_state": {"method": "r²SCAN+rVV10", "program": "our DFT code", "energy_above_hull_meV_per_atom": 242, "magnetic_order": "antiferromagnetic"}, "notes_on_the_results": {"notes": ["The remaining notes are on the crystal's structure and ground state.", "Its volume ends 5% smaller than in the measured structure from which it began."]}, "run_times": {"this_property": ["Our DFT code, r²SCAN+rVV10 single point with density of states (108 atoms, 3×3×3 k-mesh, 6×6×6 k-mesh for the density of states, spin-polarised): 9.5 min on 16 vCPUs (AMD EPYC)."]}}